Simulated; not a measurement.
{"formula": "SrScIn2", "space_group": "P4/mmm", "property": "relaxed structure and formation energy", "method": {"name": "r²SCAN", "program": "dft", "known_error": "On alloys and other crystals with few anions or none in our tests, it missed measured formation enthalpies by 0.05 eV per atom and volumes by 1.5% on average. Its competing phases and elements may have used any of our builds. Put on one zero, their energies agreed within 0.13 meV per atom in nine of ten, but about one magnetic run in fifty ended in another state."}, "notes": ["DFT took every step of the relaxation. No distortion of lower symmetry was looked for, except any that an order of spins or orbitals brings, so the crystal may be unstable against one.", "The hull is built from a list of measured and predicted phases of these elements, in the same method. Most of those were relaxed by a learned potential and then loosely by DFT, which in a few left the potential's cell as it was.", "In our tests the cohesive energies of 22 transition metals missed by 0.4 eV per atom on average, and a compound carries its elements' errors in proportion.", "The states at the Fermi level are averaged over about 0.1 eV.", "The formation energy is relative to fcc Sr (ferromagnetic in r²SCAN, unlike the real metal; the moments lower that metal by about 8 meV per Sr atom), hcp Sc (ferromagnetic in r²SCAN, unlike the real metal; the moments lower that metal by about 40 meV per Sc atom) and tetragonal In.", "Our list of phases has no other structure of this formula, so none was compared."], "caution": "Some of these results are doubtful; see the notes after them.", "structure": {"cell": {"a": 4.897, "c": 4.529}, "sites": [["Sc", "1a", 0, 0, 0], ["Sr", "1c", 0.5, 0.5, 0], ["In", "2e", 0, 0.5, 0.5]], "relaxed_in": "r²SCAN", "before_relaxation": {"source": "a guess, made by putting other elements into a known structure and scaling its cell", "space_group": "P4/mmm", "cell": {"a": 5.051, "c": 4.291}, "sites": [["Sc", "1a", 0, 0, 0], ["Sr", "1c", 0.5, 0.5, 0], ["In", "2e", 0, 0.5, 0.5]]}}, "values": {"formation_energy_eV_per_atom": -0.364, "energy_above_hull_meV_per_atom": 197, "cohesive_energy_eV_per_atom": 3.02, "band_gap_eV": 0.0, "states_at_fermi_level_per_eV_per_atom": 0.38, "unenhanced_sommerfeld_coefficient_mJ_per_K2_per_mol_of_atoms": 0.89, "density_g_per_cm3": 5.54, "volume_Å3_per_atom": 27.15, "magnetic_order": "none", "dimensions_of_bonding": 3, "is_polar": false, "nearest_neighbours_Å": {"Sc–In": 3.34, "Sr–In": 3.34}, "neighbours": {"Sc": "8 In at 3.34 Å and 4 Sr at 3.46 Å [cuboctahedron]", "Sr": "8 In at 3.34 Å and 4 Sc at 3.46 Å [cuboctahedron]", "In": "4 Sc at 3.34 Å, 4 Sr at 3.34 Å and 4 In at 3.46 Å [cuboctahedron]"}, "lowest_mixture_of_other_formulas": [{"formula": "ScIn", "space_group": "P4/mmm", "share_of_atoms": 0.5, "formation_energy_eV_per_atom": -0.556, "structure_is_from": "the Materials Project"}, {"formula": "SrIn", "space_group": "Fdd2", "share_of_atoms": 0.5, "formation_energy_eV_per_atom": -0.564, "structure_is_from": "the Materials Project"}], "energy_above_that_mixture_meV_per_atom": 197, "lower_form_from_a_second_start": {"space_group": "P4/mmm", "cell": {"a": 5.438, "c": 3.702}, "sites": [["Sc", "1a", 0, 0, 0], ["Sr", "1c", 0.5, 0.5, 0], ["In", "2e", 0, 0.5, 0.5]]}}, "notes_on_the_results": {"notes": ["Started from a learned potential's guess instead, DFT relaxes the crystal into another form, with space group P4/mmm and 27.37 Å³ per atom, which is 6 meV per atom lower, and which the energy above the hull doesn't count.", "Neighbours in that form: Sc has 8 In at 3.29 Å, 2 Sc at 3.70 Å and 4 Sr at 3.85 Å. Sr has 8 In at 3.29 Å, 2 Sr at 3.70 Å and 4 Sc at 3.85 Å. In has 4 Sc at 3.29 Å, 4 Sr at 3.29 Å and 2 In at 3.70 Å.", "The other values and the later notes are of the crystal, and not of that form.", "No lower state came from starting with parallel or opposed spins."]}, "run_times": {"relaxation_and_ground_state": ["The learned potential PET-MAD, first guess at the structure, which DFT may not use (4 atoms): 11 s on 4 vCPUs (AMD EPYC).", "r²SCAN single point, 18 runs: from 4 s (4 atoms, 96 k-points, spin-polarised) to 32 s (4 atoms, 300 k-points, spin-polarised, light settings) on 4 vCPUs, summing to 4.4 min.", "r²SCAN relaxation, 3 runs (4 atoms): from 15 s (128 k-points, 2 steps) to 37 s (360 k-points, 7 steps) on 4 vCPUs (Intel Xeon), summing to 75 s.", "r²SCAN relaxation, 2 runs (4 atoms, 5 steps): 11 s (1,944 k-points) and 12 s (1,936 k-points) on 16 vCPUs (Intel Xeon).", "r²SCAN single point with band energies (4 atoms, 384 k-points, bands at 207 k-points): 31 s on 4 vCPUs (Intel Xeon).", "Together these used 32 vCPU-minutes."]}}